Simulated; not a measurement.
{"step": "Ti(N(CH3)2)(NH3)* → Ti(N(CH3)2)(NH2)* + H*", "face": "TiN(100)", "about": "Part of a network of reactions for the thermal atomic layer deposition of TiN on itself. The slab was cut from the crystal at rev-vdW-DF2's lattice (a = 4.230 Å), and is 6.4 Å thick, with its lowest 50% of atoms held and N and Ti outermost. In rev-vdW-DF2 it had the lowest surface energy of 6 endings with the film's own formula, of 6 low-index faces that aren't polar, each in its smallest cell. In rev-vdW-DF2's tests of this slab with Cl, CO and an adatom, a finer k-mesh than the energies' moved an energy of adsorption by up to 0.03 eV (1.4%), a wider cell (where the site was the same) by 0.010 eV (0.5%), and more held layers by 0.12 eV (6.2%), where the percentages are of those energies' mean size. Its low work function can bring the program's warning of density in the vacuum, but 7.5 Å more vacuum moved the energies of NH₃, NH₂ and Br by under 0.001 eV (0.1% of their binding). Vibrations are taken on a rigid slab, so by the reduced mass the stretch of a bond to one of its N, other than H's, can be a quarter or more too low.", "method": "Plane-wave PAW DFT in our DFT code. rev-vdW-DF2 made the structures and vibrations, from starts that learned potentials proposed, and r²SCAN+rVV10, optB88-vdW and RPBE are single points on those structures. optB88-vdW is close kin to rev-vdW-DF2, so their agreement shows little, and RPBE has no dispersion, so it binds large fragments too weakly. A star marks what is adsorbed. Each fragment is alone in its cell on a clean face, where a film that grows is crowded and rough. Energies are electronic, with no zero-point energy unless they say so. The slab is Ti48N48, with its lowest 48 atoms held, in a cell of 1.07 nm² by 25 Å, with a dipole correction. Its k-mesh is 2×2 shifted for structures and 3×3 for energies, which are extrapolated from a Gaussian smearing of 0.2 eV. Each energy had a search for lower electronic states. rev-vdW-DF2's also tested for a magnet, and the other methods have spin only where it found one. Wavenumbers are with the slab held still, so by the reduced mass the stretch of a bond to one of its atoms is too low, by up to about half where that atom is much the lighter. Reactants and products are each at their lowest found, and apart, from runs that aren't among those timed here. Atoms count as bonded within 1.22 times the sum of their covalent radii plus 0.1 Å, and hollows of different stacking aren't told apart.", "search": "The learned potential PET-MAD began 18 scans and 40 guesses with the bonds half made, and refined the lowest, which it also tried at 24 other places. Another learned potential climbed from 32 copies of the lowest tops. DFT tried 4 of the lowest paths, and a lower one may exist. Moves between sites and conformers are taken to be faster than the step. One calculator jumped between all these structures, which is the likely cause of any warning on its trajectory's energy.", "known_errors": ["Against 15 barriers of small molecules on Ru, Rh, Ir and NiAl, derived from measurements (three are those of functionals that match molecular beams, one of them RPBE), the mean absolute error was 0.41 eV (46% of the mean size) in rev-vdW-DF2, 0.50 (55%) in r²SCAN+rVV10, 0.35 (39%) in optB88-vdW and 0.16 (18%) in RPBE. On average rev-vdW-DF2 put the 7 from the gas 0.56 eV (77%) too low, the 5 splittings on the surface 0.29 eV (31%) too low and the 3 recombinations 0.28 eV (22%) too high. In rev-vdW-DF2, 29 differences between them of over 0.2 eV (0.87 on average) were 58% off, and 86% had the right sign. So rev-vdW-DF2 missed our pass mark (0.2 eV and 25%, with differences under 50% off and 85% right in sign). RPBE met it. Trends between faces are barely tested. No measured case had a halogen, a precursor or a large ligand, or was on Mo or a silicide.", "In all 26 whole reactions that were checked against tabulated enthalpies (of metal halides, carbonyls and RuO₄), all four methods put the way from the gaseous precursor to the film too far uphill, by a mean 1.6 to 1.9 eV a molecule (47% to 57% of the mean size). Their spread doesn't show this error, and how it's shared among the steps is unknown.", "A random 162 steps were searched again on PET-MAD alone, about three times as hard and from another seed. In rev-vdW-DF2 its top was over 0.1 eV lower (about 14% of a typical barrier) in 24, and that much higher in 11. Only 10 of the lower ones were converged saddles that lead to the products, and those were at most 0.5 eV lower.", "As a test of the program alone, VASP made r²SCAN+rVV10 single points on the same structures for 1099 steps of smaller fragments without spin. Its barriers differed from our DFT code's by a mean 0.004 eV (0.6% of their mean size), and by at most 0.03."], "outcome": "The top is a saddle that was converged on DFT's forces, with a negative curvature along its mode. DFT relaxations from its two sides gave the structures before and after it. Those could stop at 0.05 eV/Å, so either may be a shelf and no true minimum.", "top_above_the_reactants_eV": {"rev-vdW-DF2": 0.39, "r²SCAN+rVV10": 0.38, "optB88-vdW": 0.4, "RPBE": 0.4, "range": "0.02 eV, 5% of their mean size (0.02 eV without RPBE)"}, "reaction_energy_eV": {"rev-vdW-DF2": -0.77, "r²SCAN+rVV10": -1.1, "optB88-vdW": -0.9, "RPBE": -0.69, "range": "0.41 eV, 47% of their mean size (0.33 eV without RPBE)", "signs": "agree"}, "rates": {"about": "By transition-state theory, at kT/h over the highest in free energy of the top and the two sides, with no tunnelling, diffusion or count of equivalent paths. Where two fragments meet, a constant is per site, and is to be multiplied by both coverages. The adsorbate's atoms vibrate harmonically on a rigid slab, with imaginary modes and those under 50 cm⁻¹ raised to that, which understates the entropy of what is loosely bound.", "°C": [200, 300, 400], "forward": {"rev-vdW-DF2_zero_point_change_to_the_top_eV": -0.16, "rev-vdW-DF2_prefactor_over_the_top_at_300_°C_per_s": "3.6e+12", "log10_rate_constant_per_s": {"rev-vdW-DF2": [10.1, 10.6, 10.9], "r²SCAN+rVV10": [10.2, 10.7, 11.0], "optB88-vdW": [10.0, 10.5, 10.9], "RPBE": [10.0, 10.5, 10.8], "range": [0.2, 0.2, 0.2], "range_without_RPBE": [0.2, 0.2, 0.1]}}, "backward": {"rev-vdW-DF2_zero_point_change_to_the_top_eV": -0.01, "rev-vdW-DF2_prefactor_over_the_top_at_300_°C_per_s": "3.6e+13", "log10_rate_constant_per_s": {"rev-vdW-DF2": [1.3, 3.5, 5.0], "r²SCAN+rVV10": [-2.1, 0.7, 2.6], "optB88-vdW": [-0.2, 2.2, 4.0], "RPBE": [2.0, 4.0, 5.5], "range": [4.1, 3.3, 2.9], "range_without_RPBE": [3.4, 2.8, 2.4]}}}, "in_rev-vdW-DF2": {"apart": {"Ti(N(CH3)2)(NH3)*": "Ti to 1 N and 4 Ti; N to 1 Ti", "Ti(N(CH3)2)(NH2)*": "Ti to 1 N and 4 Ti; N to 1 Ti (×2)", "H*": "H to 1 Ti"}, "along_the_path": {"before": {"eV_against_the_top_on_the_structures_mesh": -0.39, "parting_N11–H14_Å": 1.04, "bonded": "Ti to 1 N and 4 Ti; N to 1 Ti"}, "top": {"eV_against_the_top_on_the_structures_mesh": 0.0, "parting_N11–H14_Å": 1.32, "bonded": "Ti to 1 N and 4 Ti; N to 1 Ti"}, "after": {"eV_against_the_top_on_the_structures_mesh": -2.05, "parting_N11–H14_Å": 2.81, "bonded": "Ti to 1 N and 4 Ti; N to 1 Ti (×2); H to 1 Ti"}}, "at_the_top": {"bonds_to_the_slab_Å": {"Ti1–N(s)": [1.93], "Ti1–Ti(s)": [2.82, 2.88, 3.13, 3.16], "N6–Ti(s)": [2.3]}, "own_bonds_Å": {"Ti1–N6": 2.03, "C2–N6": 1.47, "N6–C7": 1.47, "Ti1–N11": 2.04, "Ti1–H14": 1.88, "N11–H14": 1.32}, "bader_charge_e": 0.24, "bader_charges_e": {"Ti1": 1.29, "C2": 0.31, "N6": -1.17, "C7": 0.3, "N11": -1.15}, "work_function_eV": {"clean": 3.17, "with_it": 2.62}, "d_band_centre_of_the_bonded_atoms_when_clean_eV": 0.79, "largest_move_of_a_slab_atom_Å": 0.14, "wavenumbers_cm-1": "1177i 57 74 89 100 117 150 174 221 230 256 267 292 337 386 447 504 542 742 902 1026 1056 1099 1105 1106 1206 1367 1392 1408 1424 1437 1445 1451 1541 2816 2827 2876 2885 3000 3008 3352 3451", "structure_Å": "Ti1 0.00 0.00 1.94; C2 0.92 2.69 2.89; H3 0.88 2.59 4.00; H4 0.88 3.78 2.67; H5 1.88 2.30 2.53; N6 -0.20 1.99 2.26; C7 -1.46 2.46 2.86; H8 -2.31 1.90 2.45; H9 -1.61 3.54 2.64; H10 -1.45 2.35 3.96; N11 -0.57 -1.56 3.12; H12 -0.61 -2.56 2.90; H13 -0.92 -1.42 4.07; H14 -1.48 -1.11 2.27; Ti(s) 0.68 -2.23 -0.14; Ti(s) -0.19 2.08 -0.04; Ti(s) 2.38 0.33 -0.10; Ti(s) -1.91 -0.51 -0.07; N(s) 0.23 -0.08 0.03"}}, "run_times": ["a search for a fragment's poses with the learned potential PET-MAD (110 atoms): 717 s on 16 vCPUs (AMD EPYC).", "a search for a step's saddles with the learned potential PET-MAD (110 atoms): 901 s on 16 vCPUs (AMD EPYC).", "rev-vdW-DF2 search for a saddle and its ends in our DFT code, with the learned potential PET-MAD choosing the steps, 2 runs (110 atoms): 573 to 1,536 s each on 16 vCPUs (AMD EPYC, Intel Xeon).", "rev-vdW-DF2 relaxation of a slab in our DFT code (96 atoms): 72 s on 16 vCPUs (Intel Xeon).", "rev-vdW-DF2 single point on a slab in our DFT code, with a search for lower electronic states, 3 runs (96 to 110 atoms): 53 to 501 s each on 16 vCPUs (AMD EPYC, Intel Xeon).", "r²SCAN+rVV10 single point on a slab in our DFT code, with a search for lower electronic states, 2 runs (96 to 110 atoms): 141 to 361 s each on 16 vCPUs (AMD EPYC, Intel Xeon).", "optB88-vdW single point on a slab in our DFT code, with a search for lower electronic states, 2 runs (96 to 110 atoms): 51 to 53 s each on 16 vCPUs (AMD EPYC).", "RPBE single point on a slab in our DFT code, with a search for lower electronic states, 2 runs (96 to 110 atoms): 125 to 174 s each on 16 vCPUs (Intel Xeon).", "searches for saddles and their ends with a learned potential, and not DFT (110 atoms): 12 s on one shared H100.", "rev-vdW-DF2 force constants of an adsorbate by finite differences in our DFT code, 3 runs (110 atoms): 676 to 1,870 s each on 16 vCPUs (Intel Xeon)."]}